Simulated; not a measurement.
{"material": "amorphous SiO₂/largely crystalline HfO₂ with an oxide layer of 75% Pm and 25% Pb", "family": "dipole layers between amorphous silica and largely crystalline hafnia", "design": {"dopant": "Pm", "codopant": "Pb", "share": 25}, "added_cations_1e14_per_cm2": {"Pb": 1.81, "Pm": 5.44}, "method": "Learned potentials made this structure. NEP89 quenched the two films, and PET-MAD relaxed them, and then, with every mass set to 25 u, melted the middle of the stack at 5000 K, held it at 3200 K for 4.5 ps, cooled it to 1400 K in 9 ps and then to 100 K, and relaxed it. r²SCAN in our DFT code at 500 eV (PAW, Γ point, dipole correction) then relaxed it for up to 12 steps, towards 0.12 eV/Å. Atoms tagged 0 stayed where the potentials put them, and those tagged 2 moved as one body. The undoped stacks' and crystalline oxides' values were calculated beforehand in our DFT code, with the same PAW files. A threshold shift is the vacuum step of a blank, which is the same stack with a layer of HfO₂, less this stack's. The learned potential is poor for open 4f shells, so it melted La in place of Pm, and only the DFT relaxation tells the two apart. There Pm is trivalent, with its 4f electrons held in the core, so their levels are left out of the gap.", "check_against_measurements": "This method missed its check: for six elements, differences between mean shifts were 0.32 V off, where 0.25 was allowed and predicting no change gives 0.44. That supports a large change's direction, and not its size. The other quantities are unchecked. No measured shift was compared for Pb. No measured shift was compared for Pm.", "limits": "There is no silicon channel, gate metal or fixed charge, and the layer was put at the interface by hand. The potentials have no explicit long-range electrostatics. PET-MAD's energies favour large dipoles more than r²SCAN's do, so it probably exaggerates differences between layers. The slab's free faces can set its gap. The melt's height is fixed by an assumed volume for each oxide, which the added thickness mostly repeats.", "note": "This is one small glass. Its step scatters from glass to glass by 0.6 to 1.2 V, depending on the layer, so only the mean of many is a prediction. A state's shares are as our DFT code divides it among the atoms, and another division would give other shares.", "caution": "Some of these results are doubtful; see the notes after them.", "zero_of_the_shifts": "The blank only adds HfO₂ to HfO₂, which should shift nothing, yet its vacuum step lies 0.26 ± 0.05 V from that of the stack with no layer, for an unknown cause. So the zero of these shifts is unsure by about that much, and those from the blank were mostly more negative than the measured ones.", "threshold_shift_of_all_cells_V": {"mean": -0.621, "standard_error": 0.069, "cells": 128, "mean_from_the_stack_with_no_layer": -0.356}, "r2SCAN": {"vacuum_step_hafnia_less_silica_eV": -1.165, "slab_gap_eV": 4.035, "highest_filled_state_shares": {"O": 0.94, "Si": 0.0, "Hf": 0.03, "Pm": 0.01, "Pb": 0.02}, "lowest_empty_state_shares": {"O": 0.42, "Si": 0.0, "Hf": 0.58, "Pm": 0.01, "Pb": 0.0}, "threshold_shift_V": 0.111, "largest_force_left_eV_per_angstrom": 0.478, "dopants": {"Pb": {"effective_coordination_number": 3.62, "oxygen_bond_angstrom": 2.331, "share_of_its_oxygens_on_Si": 0.75, "share_of_its_oxygens_on_Hf": 0.25}, "Pm": {"effective_coordination_number": 5.48, "oxygen_bond_angstrom": 2.374, "share_of_its_oxygens_on_Si": 0.36, "share_of_its_oxygens_on_Hf": 0.72}}, "Si_O_Si_bridges": 43, "oxygens_on_one_Si": 10, "O_O_bonds": 0}, "structure_from_the_learned_potentials": {"cell_angstrom": [10.5, 10.5, 29.0], "elements": "O Si O O O Si Si Si Si O O Si O O Si O O Si O O O Si O O O O O Si Si Si O O O O O Si O Si O Si O O O Si Si O O O Si Si O O Si O Si O O O O O O Si O O Si O O O O O O Si Hf O O Hf O Hf O Hf O O Hf O Hf O O O O O Hf Hf Hf O O Hf O O O Hf O Hf O Hf O O O O Hf Hf Hf Hf O Hf O O O Hf O O O O O Hf O Hf O O O O Hf O O O O Hf O O O O O Hf O O Pm O O O Pm O Pb Pm O Pb Pm O Pm Pm O O O O O", "tags": "0001011010000111101011011110001101000101110000011001111010000110010101112222112111222211111122212211222211112211122221122121221111122111212222111111111111111111111", "positions_angstrom": [[9.705, 2.914, 5.19], [5.353, 4.503, 6.601], [2.316, 9.972, 5.715], [8.898, 4.858, 11.27], [0.91, 6.389, 7.531], [8.714, 9.473, 10.395], [5.014, 0.416, 11.792], [0.956, 6.766, 5.931], [2.1, 10.037, 11.797], [6.154, 0.969, 7.796], [7.594, 1.298, 5.628], [10.492, 2.656, 8.34], [0.578, 3.699, 7.245], [7.42, 9.298, 9.401], [4.033, 3.795, 9.2], [1.637, 6.924, 10.101], [1.94, 10.023, 10.178], [9.18, 1.547, 5.967], [5.179, 10.461, 10.227], [6.654, 5.392, 6.222], [7.145, 3.109, 10.491], [0.482, 1.734, 13.2], [1.204, 1.643, 8.718], [1.892, 2.583, 13.184], [7.736, 9.627, 14.629], [5.494, 1.923, 12.066], [3.351, 4.954, 13.519], [7.882, 5.614, 7.227], [3.874, 9.891, 6.251], [2.011, 6.292, 8.716], [8.357, 9.673, 11.973], [6.477, 6.857, 10.261], [5.508, 2.968, 6.084], [2.014, 8.591, 12.495], [10.183, 0.298, 5.617], [0.75, 9.684, 6.18], [4.953, 0.424, 5.549], [7.553, 7.628, 9.391], [9.308, 1.839, 7.565], [5.888, 3.376, 11.498], [9.879, 10.468, 9.907], [4.633, 4.121, 10.728], [0.666, 5.363, 5.108], [6.073, 1.426, 6.231], [3.725, 6.947, 6.414], [9.153, 5.271, 6.382], [5.13, 4.514, 8.222], [2.613, 4.648, 9.058], [1.968, 4.159, 13.589], [10.303, 4.247, 5.924], [4.221, 5.457, 5.956], [9.76, 3.314, 9.594], [0.84, 0.089, 9.144], [0.062, 1.376, 14.705], [8.335, 4.025, 9.901], [3.804, 10.355, 7.815], [0.738, 4.823, 12.688], [2.442, 7.147, 5.478], [4.506, 8.368, 6.176], [0.769, 9.697, 7.813], [0.193, 8.203, 5.714], [7.276, 9.179, 13.141], [5.838, 9.904, 12.74], [7.91, 7.113, 7.877], [4.909, 0.551, 8.765], [0.826, 0.396, 12.363], [7.689, 4.542, 8.448], [4.186, 2.143, 9.076], [3.37, 6.848, 8.01], [3.464, 0.296, 12.182], [9.077, 7.849, 10.18], [9.653, 4.234, 12.615], [0.831, 6.606, 23.453], [0.822, 2.604, 21.885], [0.83, 5.129, 22.069], [4.329, 1.352, 23.466], [5.213, 6.125, 15.041], [4.341, 7.982, 19.682], [2.58, 5.456, 23.885], [0.044, 10.355, 18.972], [8.514, 9.784, 18.196], [5.64, 4.497, 17.213], [6.078, 4.016, 22.359], [6.081, 0.204, 23.892], [0.827, 1.349, 23.465], [7.827, 10.383, 22.071], [4.851, 2.953, 15.45], [1.622, 1.224, 19.36], [0.901, 5.25, 18.883], [2.941, 6.118, 17.019], [5.412, 2.158, 17.31], [3.67, 1.058, 19.863], [7.829, 6.605, 23.456], [4.325, 7.853, 21.878], [0.829, 10.384, 22.064], [7.884, 8.41, 19.492], [2.577, 2.646, 23.84], [7.824, 2.606, 21.88], [4.083, 8.502, 17.758], [2.197, 8.043, 17.002], [6.081, 7.895, 23.833], [7.828, 1.354, 23.464], [4.33, 10.38, 22.077], [2.579, 4.014, 22.364], [8.174, 5.3, 16.88], [3.083, 9.637, 20.184], [9.734, 8.984, 20.316], [6.708, 4.191, 19.97], [6.078, 9.267, 22.361], [9.578, 9.27, 22.35], [6.841, 5.495, 18.424], [3.845, 4.734, 15.749], [3.808, 1.003, 17.913], [4.329, 6.6, 23.46], [2.572, 7.898, 23.831], [9.571, 2.65, 23.842], [7.824, 7.855, 21.871], [0.57, 3.071, 19.545], [9.495, 1.445, 19.578], [9.58, 5.46, 23.883], [4.328, 5.129, 22.07], [9.826, 2.619, 12.461], [9.579, 7.901, 23.821], [3.124, 5.109, 18.881], [4.325, 2.602, 21.88], [2.577, 9.266, 22.356], [2.558, 3.66, 20.211], [5.687, 1.673, 19.51], [0.296, 2.98, 17.556], [4.905, 6.054, 19.295], [7.666, 2.458, 19.725], [9.58, 0.206, 23.881], [6.079, 5.454, 23.884], [9.406, 3.85, 20.275], [8.939, 6.671, 19.376], [0.436, 7.022, 19.891], [2.574, 0.204, 23.884], [7.479, 2.475, 17.668], [7.828, 5.133, 22.068], [0.831, 7.855, 21.867], [6.076, 2.646, 23.835], [9.577, 4.018, 22.365], [0.877, 8.382, 18.497], [0.736, 7.225, 15.857], [1.934, 1.682, 16.483], [3.26, 3.584, 17.506], [2.462, 9.47, 15.663], [6.052, 9.014, 20.24], [8.56, 0.738, 16.315], [6.137, 0.444, 16.509], [0.311, 7.122, 11.738], [6.94, 4.556, 15.044], [0.248, 0.122, 17.044], [0.552, 9.096, 14.54], [5.177, 6.436, 12.242], [6.733, 7.541, 18.023], [10.441, 5.143, 16.588], [5.795, 8.695, 16.181], [6.899, 7.612, 13.181], [6.266, 4.427, 12.658], [1.763, 4.12, 15.224], [2.553, 6.892, 19.864], [9.062, 4.625, 14.047]]}, "structure_after_r2SCAN": {"cell_angstrom": [10.5, 10.5, 29.0], "elements": "O Si O O O Si Si Si Si O O Si O O Si O O Si O O O Si O O O O O Si Si Si O O O O O Si O Si O Si O O O Si Si O O O Si Si O O Si O Si O O O O O O Si O O Si O O O O O O Si Hf O O Hf O Hf O Hf O O Hf O Hf O O O O O Hf Hf Hf O O Hf O O O Hf O Hf O Hf O O O O Hf Hf Hf Hf O Hf O O O Hf O O O O O Hf O Hf O O O O Hf O O O O Hf O O O O O Hf O O Pm O O O Pm O Pb Pm O Pb Pm O Pm Pm O O O O O", "tags": "0001011010000111101011011110001101000101110000011001111010000110010101112222112111222211111122212211222211112211122221122121221111122111212222111111111111111111111", "positions_angstrom": [[9.705, 2.914, 5.19], [5.353, 4.503, 6.601], [2.316, 9.972, 5.715], [8.811, 5.093, 11.098], [0.91, 6.389, 7.531], [8.617, 9.593, 10.27], [5.005, 0.487, 11.79], [0.956, 6.766, 5.931], [2.078, 10.245, 11.745], [6.154, 0.969, 7.796], [7.594, 1.298, 5.628], [10.492, 2.656, 8.34], [0.578, 3.699, 7.245], [7.394, 9.421, 9.197], [4.021, 3.783, 9.186], [1.656, 6.95, 10.095], [1.966, 10.028, 10.137], [9.18, 1.547, 5.967], [5.189, 10.502, 10.241], [6.654, 5.392, 6.222], [7.172, 3.141, 10.514], [0.494, 2.094, 12.848], [1.204, 1.643, 8.718], [1.894, 2.94, 12.694], [7.605, 9.816, 14.456], [5.597, 1.952, 12.108], [3.272, 5.361, 13.046], [7.882, 5.614, 7.227], [3.874, 9.891, 6.251], [2.011, 6.292, 8.716], [8.165, 9.91, 11.801], [6.281, 7.084, 10.086], [5.508, 2.968, 6.084], [1.902, 8.891, 12.565], [10.183, 0.298, 5.617], [0.75, 9.684, 6.18], [4.953, 0.424, 5.549], [7.474, 7.749, 9.302], [9.308, 1.839, 7.565], [5.905, 3.438, 11.503], [9.87, 10.502, 9.853], [4.622, 4.089, 10.704], [0.666, 5.363, 5.108], [6.073, 1.426, 6.231], [3.725, 6.947, 6.414], [9.153, 5.271, 6.382], [5.13, 4.514, 8.222], [2.609, 4.652, 9.048], [1.962, 4.474, 13.212], [10.303, 4.247, 5.924], [4.221, 5.457, 5.956], [9.76, 3.352, 9.571], [0.845, 0.098, 9.129], [0.076, 1.833, 14.359], [8.331, 4.063, 9.873], [3.804, 10.355, 7.815], [0.629, 5.148, 12.48], [2.442, 7.147, 5.478], [4.506, 8.368, 6.176], [0.769, 9.697, 7.813], [0.193, 8.203, 5.714], [7.242, 9.222, 12.993], [5.683, 9.816, 12.709], [7.91, 7.113, 7.877], [4.909, 0.551, 8.765], [0.805, 0.714, 12.079], [7.689, 4.542, 8.448], [4.169, 2.133, 9.045], [3.37, 6.848, 8.01], [3.443, 0.501, 12.138], [8.929, 7.958, 10.171], [9.571, 4.519, 12.441], [0.375, 7.342, 22.883], [0.367, 3.339, 21.315], [0.375, 5.865, 21.499], [3.873, 2.088, 22.895], [4.916, 6.928, 14.353], [3.964, 8.671, 19.134], [2.125, 6.191, 23.315], [-0.321, 11.113, 18.564], [8.057, 10.711, 17.817], [5.488, 5.801, 16.556], [5.623, 4.751, 21.789], [5.625, 0.939, 23.322], [0.372, 2.084, 22.895], [7.371, 11.118, 21.501], [5.06, 3.769, 15.024], [1.346, 1.978, 18.818], [0.399, 5.973, 18.281], [2.644, 6.577, 16.513], [5.163, 2.623, 16.75], [3.353, 1.65, 19.277], [7.374, 7.34, 22.886], [3.87, 8.588, 21.308], [0.373, 11.12, 21.494], [7.424, 9.258, 18.971], [2.122, 3.381, 23.27], [7.368, 3.341, 21.31], [3.784, 9.033, 17.18], [1.823, 8.52, 16.723], [5.626, 8.63, 23.263], [7.373, 2.089, 22.894], [3.874, 11.116, 21.506], [2.123, 4.749, 21.794], [8.177, 5.907, 16.549], [2.617, 10.281, 19.61], [9.275, 9.729, 19.79], [6.325, 4.843, 19.32], [5.623, 10.002, 21.791], [9.122, 10.005, 21.78], [6.803, 6.304, 17.974], [3.809, 5.379, 15.299], [3.526, 1.469, 17.357], [3.874, 7.335, 22.89], [2.117, 8.633, 23.26], [9.116, 3.385, 23.271], [7.369, 8.59, 21.3], [0.19, 3.861, 19.029], [9.197, 2.231, 19.16], [9.124, 6.196, 23.313], [3.873, 5.864, 21.5], [9.759, 2.926, 12.195], [9.124, 8.636, 23.25], [3.022, 5.754, 18.36], [3.87, 3.337, 21.31], [2.122, 10.002, 21.786], [2.1, 4.539, 19.687], [5.377, 2.293, 18.963], [0.128, 3.635, 17.062], [4.644, 6.79, 18.941], [7.307, 3.138, 19.165], [9.125, 0.941, 23.311], [5.624, 6.189, 23.314], [8.974, 4.633, 19.704], [8.427, 7.43, 18.951], [-0.054, 7.657, 19.297], [2.119, 0.939, 23.314], [7.16, 3.067, 17.073], [7.373, 5.868, 21.498], [0.376, 8.59, 21.297], [5.62, 3.382, 23.264], [9.122, 4.753, 21.794], [0.292, 9.059, 17.942], [0.538, 7.691, 15.406], [1.591, 2.143, 16.167], [3.471, 4.131, 17.153], [1.926, 10.121, 15.544], [5.59, 9.829, 19.676], [8.154, 1.262, 15.831], [5.789, 0.941, 15.896], [0.302, 7.412, 11.674], [6.859, 5.503, 14.709], [-0.245, 0.876, 16.664], [0.149, 9.624, 14.305], [5.116, 6.581, 11.992], [6.476, 8.323, 17.447], [10.345, 5.592, 15.96], [5.388, 9.181, 15.605], [7.097, 7.632, 12.969], [6.249, 4.628, 12.536], [1.808, 4.413, 14.841], [2.16, 7.643, 18.968], [9.003, 4.902, 13.887]]}, "notes_on_the_results": {"known_limit": "Where our DFT code holds a lanthanide's 4f shell in the core, it uses pslibrary's PAW files with an added f projector. That projector was set by agreement with VASP, so a repeat in VASP isn't wholly independent. "}, "run_times": ["melt and quench of 2 cells with the learned potential PET-MAD, 64 runs (163 atoms): 2,333 to 4,987 s each on 4 vCPUs (AMD EPYC, Intel Xeon).", "r²SCAN relaxation in our DFT code, 128 runs (163 atoms): 156 to 1,598 s each on 16 vCPUs (AMD EPYC, Intel Xeon).", "HSE06 single point in our DFT code, 4 runs (163 atoms): 1,265 to 1,348 s each on 16 vCPUs (AMD EPYC, Intel Xeon)."]}